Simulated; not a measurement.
{"formula": "NaAgCuBr5", "space_group": "C2/c", "property": "magnetic ground state among collinear orders", "method": {"name": "r²SCAN+U+rVV10 (U = 3 eV on Cu)", "program": "dft", "known_error": "It can choose the wrong order, or give one to a crystal that really has none, and on three antiferromagnets of divalent Cu in our tests, r²SCAN with a U made the strongest coupling 1.3 to 1.9 times the measured one. Its competing phases and elements may have used any of our builds. Put on one zero, their energies agreed within 0.13 meV per atom in nine of ten, but about one magnetic run in fifty ended in another state."}, "notes": ["The moments are spins alone, and a site's is that within a sphere whose radius is about 0.4 of its atom's shortest bond.", "A label such as Br2 counts that element's sites, in the structure's order.", "In our tests on five chlorides and bromides, the gap in r²SCAN with a U was up to 1.5 eV too narrow.", "Where Cu is beyond divalent, the gap and the moments can be false: r²SCAN with a U gave both to LaCuO₃, whose films are paramagnetic metals (Wang et al., arXiv:2504.07369, 2025)."], "caution": "Some of these results are doubtful; see the notes after them.", "structure": {"cell": {"a": 8.092, "b": 12.556, "c": 9.516, "beta": 112.34}, "sites": [["Na", "4e", 0, 0.3168, 0.25], ["Ag", "4a", 0, 0, 0], ["Cu", "4e", 0, 0.653, 0.25], ["Br", "4e", 0, 0.0806, 0.25], ["Br", "8f", 0.0752, 0.2297, 0.5888], ["Br", "8f", 0.161, 0.4771, 0.9351]], "relaxed_in": "r²SCAN+U+rVV10 (U = 3 eV on Cu)", "starting_structure": "a calculated one from the Alexandria database"}, "values": {"magnetic_order": "antiferromagnetic", "kind_of_order_is_decided_in_this_method": true, "net_moment_μB_per_formula_unit": 0.0, "site_moments_μB": {"Ag": [0.12, -0.12], "Cu": [0.4, -0.4], "Br2": [0.07, -0.07]}, "list_of_orders": [{"order": "the ground state's order (spins opposed in half of the Cu–Cu pairs at 5.50 Å and all at 6.12 Å)", "energy_meV_per_magnetic_atom": -18.0}, {"order": "spins opposed in all of the Cu–Cu pairs at 5.50 Å and none at 6.12 Å", "energy_meV_per_magnetic_atom": -2.3}, {"order": "parallel spins", "energy_meV_per_magnetic_atom": 0}, {"order": "spins opposed in none of the Cu–Cu pairs at 5.50 Å and half at 6.12 Å", "energy_meV_per_magnetic_atom": 4.1}]}, "ground_state": {"method": "r²SCAN+U+rVV10", "program": "dft", "energy_above_hull_meV_per_atom": 81}, "notes_on_the_results": {"notes": ["By their coarse meshes of k-points, the list's energies can be several meV off.", "Spins are opposed in half of the Cu–Cu pairs at 5.50 Å and in all at 6.12 Å. The spins form (110) layers 2.0 to 4.5 Å apart, two up and two down.", "This is the lowest state found from 14 collinear starts. The list's distances and energies, per Cu, are from rougher runs with fewer k-points, on the structure relaxed from parallel spins. With the full k-points, and relaxed only where that promised a gain, this state lies 17.2 meV per Cu below parallel spins. Relaxing this order promised next to no gain, so its structure is the one to which the parallel start relaxed. The list leaves out further states, from +9.7 up.", "The electrons with a U may settle in several states, and this is the lowest that a search found in this cell."]}}